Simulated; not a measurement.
{"formula": "Na2Se", "space_group": "Fm-3m", "property": "point defect", "of": {"defect": "interstitial H"}, "method": {"name": "r²SCAN+rVV10 supercell at one k-point, searched from several starting structures in PBEsol, corrected for its size, and set against HSE06's band edges", "program": "VASP 6.6.1, with our DFT code for the band edges and the permittivity, and pydefect 0.10.1 for the correction"}, "notes": ["Charges from +1 to −1 were calculated, in a supercell of 48 atoms whose images lie 11.7 Å apart. There, at one mean-value k-point, away from Γ, VASP relaxed nine defect structures with PBEsol, and then, with r²SCAN+rVV10, the best at each charge that the defect held. A relaxation stops, often at its first step in the second functional, once it is predicted to gain under 4 meV more in the first or 8 meV in the second, and that gain is counted. One that runs out of steps may have up to 50 meV left. The size correction (after Kumagai and Oba) uses a static permittivity of 6.3.", "H₂ is taken as no richer than at 1000 K and 1 bar, and all else is at 0 K.", "The remaining notes are on the crystal's structure and ground state.", "The gap in r²SCAN+rVV10 is typically 20 to 30% too narrow, by our tests."], "caution": "Some of these results are doubtful; see the notes after them.", "structure": {"cell": {"a": 6.751}, "sites": [["Na", "8c", 0.25, 0.25, 0.25], ["Se", "4a", 0, 0, 0]], "relaxed_in": "r²SCAN+rVV10", "starting_structure": "a measured one from the Crystallography Open Database"}, "values": {"host_band_gap_eV": 3.04, "stable_charges": [1, 0, -1], "transition_levels": [{"charges": "+1/0", "above_valence_band_eV": 1.68, "below_conduction_band_eV": 1.36, "kind": "electron localised at the defect"}, {"charges": "0/-1", "above_valence_band_eV": null, "below_conduction_band_eV": null}], "formation_energy_with_fermi_level_at_valence_band_top_eV": {"+1": 0.17, "0": 1.85, "-1": 4.17}, "formation_energy_with_fermi_level_in_mid_gap_eV": 1.69, "growth_for_these_energies": {"favours_the_defect": "most", "chemical_potentials_from_elements_at_0_K_eV": {"H": -0.71}, "in_equilibrium_with": ["H₂ gas at 1000 K and 1 bar"]}, "unpaired_electrons": {"+1": 0, "0": 1, "-1": 0}, "capture_of_a_carrier": {"charge_before": 0, "captures": "hole", "zero_phonon_line_eV": 1.68, "relaxation_energy_eV": 1.36, "mean_phonon_energy_meV": 102, "huang_rhys_factor": 13.4, "classical_barrier_to_nonradiative_capture_eV": 0.02, "emission_peak_if_radiative_eV": null, "emission_width_at_300_K_eV": null}}, "ground_state": {"method": "r²SCAN+rVV10", "program": "our DFT code", "energy_above_hull_meV_per_atom": 0, "magnetic_order": "none"}, "notes_on_the_results": {"notes": ["Aligned by the mean electrostatic potential, HSE06's valence-band top lies 0.33 eV below r²SCAN+rVV10's, and its conduction-band bottom 0.06 eV above r²SCAN+rVV10's, whose gap is 2.65 eV with the supercell's settings. Unless it is said below, a deep level stays put while those edges move, so its depth changes by that edge's shift.", "At the level (+1/0) the electron is localised in an antibonding orbital around one Se (one with 1 H and 8 Na neighbours). Its energy is taken from the orbital that it fills, in the distorted cell with that orbital empty, since r²SCAN would spread it out, and moves with the conduction-band bottom from r²SCAN to HSE06. The level (0/−1) isn't settled, since if the localised electron comes out too deep, it comes out too near the conduction band. The crossing (+1/−1) doesn't depend on that, and lies 2.00 eV above the valence-band top.", "At a charge of +1, it has 1 Se at 1.49 Å. At a charge of −1, it has 8 Na at 2.69 to 2.76 Å. At a charge of 0 the defect has the localised electron. 50% of its orbital is on one Se, with 29% on one H nearby. The Se's bond to H, of 1.49 Å, lengthens by 0.45 Å, and its 8 bonds to Na, of 3.08 to 3.14 Å, shorten by between 0.10 and 0.14 Å.", "At a charge of 0 the defect can capture a hole from the valence-band top, which frees 1.68 eV. The atoms then move, by 2.7 amu^½ Å in mass-weighted distance, and give 1.36 eV to phonons, so the emission peaks at 0.32 eV. Of that relaxation, 0.18 eV is the correction for the cell's size, mostly for the ions' polarisation beyond it. The motion and its forces are only those within the cell. By the forces that set off that motion, the phonons' mean energy is 102 meV, and so the Huang–Rhys factor is 13. That makes the band 0.88 eV wide at half its height in the cold, and 0.89 eV at 300 K. The two states' parabolas cross 0.02 eV up, which is the classical barrier to capture without light. Any error in HSE06's gap passes into these energies. Stiff modes rule the phonons' mean energy, so the Huang–Rhys factor is a lower bound. By these energies so much of what the capture frees goes to phonons that it would hardly give light, so its peak and width are only for information. The hole is taken from its band's edge, though by this method it first traps itself in this crystal, by 0.22 eV, which would lower the zero-phonon line by as much. In our tests in GaN, this method's emission peaks were 0.15 to 0.9 eV too low.", "These numbers aren't settled, and are only for information. Counted from the valence-band top, the runs put the level (0/−1) at 2.32 eV.", "Only the nearest neighbours are listed, so longer bonds may be left out. HSE06 often makes so wide a gap too narrow, by a few tenths of an eV or, in the widest, by over 2 eV, so levels may lie further from one edge or both than is given, and one just inside the true gap may be missed. The edges' error also passes into the formation energies of charged states, and of those with a shallow or localised carrier.", "The remaining notes are on the crystal's structure and ground state.", "Learned potentials relaxed some other structures of this formula and put them higher, and DFT didn't calculate them, so one may still be lower."], "on_the_method": {"known_error": "This sort of defect wasn't checked systematically, but donors' levels deeper than 0.1 eV were 0.4 eV from measured ones on average, and anion vacancies' 0.6 eV; formation energies were 0.5 eV off for Schottky and Frenkel pairs, nearly all in halides, and a like calculation of neutral oxygen vacancies was 0.8 eV off."}}, "run_times": {"this_property": ["Our DFT code, r²SCAN single point, 2 runs (3 atoms): 4 s (5×5×5 k-mesh) and 5 s (8×8×8 k-mesh) on 4 vCPUs (AMD EPYC).", "Our DFT code, r²SCAN single point with band energies, 2 runs (3 atoms, 5×5×5 k-mesh): 5 s (bands at 9 k-points) and 6 s (bands at 47 k-points) on 4 vCPUs (AMD EPYC).", "Our DFT code, HSE06 single point with band energies (3 atoms, 5×5×5 k-mesh, bands at 1 k-point): 8 s on 16 vCPUs (AMD EPYC).", "Our DFT code, r²SCAN single point with band energies (3 atoms, 6×6×6 k-mesh, bands at 4 k-points): 6 s on 4 vCPUs (AMD EPYC).", "Our DFT code, r²SCAN DFPT Γ-point phonons, permittivity and Born charges with their ground state (3 atoms, 6×6×6 k-mesh, further k-points of its own for the field's response): 21 s on 4 vCPUs (AMD EPYC).", "pydefect, finite-size charge corrections, 13 runs: 2 to 3 s each on 4 vCPUs (AMD EPYC), summing to 28 s.", "Its runs, timed or not, include those on the perfect crystal, and any on an element, but not those behind its hull of competing phases."]}}